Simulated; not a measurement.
{"formula": "SbS2", "space_group": "C2/m", "property": "phonon spectrum", "method": {"name": "harmonic phonons by finite displacements in r²SCAN+rVV10", "program": "The DFT code for the forces and phonopy 4.13 for the interpolation, with our own scripts for the force constants and sums", "known_error": "In our tests of r²SCAN on insulators without moments, the highest optical frequency at Γ, without any longitudinal shift, was typically 1.3% from the measured one (91 crystals) and the entropy at 298 K 1.2% (62), with nine in ten within about 6 and 4%, but one soft polar mode was 30% too low."}, "notes": ["The force constants are from frozen waves at 6 distinct wavevectors, on a superlattice that is at least 7 Å across.", "The LO–TO splitting is from Born charges and ε∞ found by perturbation theory with r²SCAN.", "The sums over the modes are given whether or not the crystal survives to each temperature, and leave out anharmonicity and thermal expansion.", "An instability between the calculated wavevectors could be missed, as could a weak one to a uniform strain.", "The Debye temperature is that of a Debye spectrum with the same mean frequency, and can lie far from the usual one, which rests on the sound waves.", "The dispersion's lines are in the reciprocal axes of the conventional cell, and run from Γ up to the wave that doubles the primitive cell. A point with * is interpolated, which is least sure for the lowest branches, and can make a real mode imaginary. At ζ = 0 the longitudinal modes have their shift for that direction. On a superlattice under 10 Å across, a low mode with * can be off by half or more, as one was in our test of HfVGe. Here the interpolation may well make the lowest modes too soft.", "A negative frequency is an imaginary one.", "Wavevectors q are in the reciprocal axes of the conventional cell.", "The values leave out spin–orbit coupling.", "The remaining notes are on the crystal's structure and ground state.", "The gap in r²SCAN+rVV10 is typically 20 to 30% too narrow, by our tests."], "caution": "Some of these results are doubtful; see the notes after them.", "values": {"has_imaginary_modes": false, "highest_frequency_cm-1": 482, "optical_frequencies_at_gamma_cm-1": [22, 25, 37, 47, 49, 62, 68, 75, 78, 120, 137, 138, 139, 144, 154, 184, 188, 196, 201, 226, 232, 235, 236, 240, 242, 274, 275, 321, 324, 332, 337, 475, 482], "frequencies_at_zone_boundary_cm-1": {"q = (0, 0, 1/2)": [16, 17, 26, 27, 37, 38, 44, 47, 50, 70, 73, 77, 121, 137, 138, 143, 146, 148, 189, 192, 196, 203, 227, 229, 237, 240, 241, 243, 273, 276, 325, 329, 333, 339, 475, 482], "q = (1, 0, 0)": [18, 22, 29, 37, 38, 41, 43, 53, 78, 84, 114, 117, 120, 126, 139, 141, 145, 150, 200, 207, 207, 216, 219, 220, 238, 245, 246, 249, 274, 277, 327, 331, 333, 341, 473, 479], "q = (1, 0, 1/2)": [22, 26, 27, 33, 38, 39, 55, 56, 73, 78, 115, 117, 118, 129, 139, 141, 144, 148, 200, 205, 206, 217, 218, 220, 242, 245, 246, 247, 281, 282, 327, 329, 334, 340, 473, 479], "q = (1/2, 1/2, 0)": [29, 40, 50, 53, 68, 71, 78, 82, 87, 94, 109, 114, 115, 117, 152, 159, 167, 170, 173, 184, 204, 207, 215, 216, 229, 232, 235, 241, 258, 263, 322, 325, 328, 328, 473, 478], "q = (1/2, 1/2, 1/2)": [30, 38, 52, 53, 71, 73, 76, 82, 90, 92, 110, 113, 115, 116, 153, 159, 168, 170, 172, 185, 205, 209, 211, 216, 228, 232, 236, 241, 258, 262, 324, 324, 327, 328, 473, 478]}, "dispersion_cm-1": {"(ζ, 0, 0)": {"ζ = 0": [0, 0, 0, 22, 25, 37, 47, 49, 63, 68, 75, 78, 120, 138, 139, 139, 144, 154, 188, 196, 199, 214, 226, 232, 236, 239, 240, 262, 274, 275, 324, 324, 332, 341, 475, 482], "ζ = 1/2*": [-4, 18, 22, 35, 43, 45, 53, 57, 64, 71, 78, 106, 129, 131, 132, 141, 149, 152, 191, 197, 201, 217, 229, 232, 233, 234, 246, 256, 272, 278, 324, 330, 331, 341, 474, 480], "ζ = 1": [18, 22, 29, 37, 38, 41, 43, 53, 78, 84, 114, 117, 120, 126, 139, 141, 145, 150, 200, 207, 207, 216, 219, 220, 238, 245, 246, 249, 274, 277, 327, 331, 333, 341, 473, 479]}, "(0, ζ, 0)": {"ζ = 0": [0, 0, 0, 23, 37, 47, 49, 62, 68, 73, 75, 120, 137, 138, 139, 144, 154, 184, 186, 193, 201, 226, 232, 235, 236, 240, 242, 247, 274, 275, 321, 324, 332, 337, 475, 482], "ζ = 1/2*": [36, 44, 49, 51, 66, 77, 79, 84, 95, 99, 101, 104, 115, 115, 149, 154, 166, 178, 182, 186, 206, 207, 212, 213, 219, 224, 244, 247, 257, 262, 324, 325, 327, 327, 473, 478], "ζ = 1": [18, 22, 29, 37, 38, 41, 43, 53, 78, 84, 114, 117, 120, 126, 139, 141, 145, 150, 200, 207, 207, 216, 219, 220, 238, 245, 246, 249, 274, 277, 327, 331, 333, 341, 473, 479]}, "(0, 0, ζ)": {"ζ = 0": [0, 0, 0, 22, 25, 38, 47, 49, 62, 68, 75, 78, 120, 137, 138, 139, 144, 154, 187, 188, 196, 207, 226, 232, 236, 236, 240, 247, 274, 275, 324, 332, 332, 338, 475, 482], "ζ = 1/4*": [11, 15, 21, 21, 31, 35, 47, 49, 55, 71, 74, 76, 121, 137, 138, 141, 143, 152, 189, 189, 196, 205, 226, 231, 237, 238, 240, 245, 274, 275, 324, 330, 333, 338, 475, 482], "ζ = 1/2": [16, 17, 26, 27, 37, 38, 44, 47, 50, 70, 73, 77, 121, 137, 138, 143, 146, 148, 189, 192, 196, 203, 227, 229, 237, 240, 241, 243, 273, 276, 325, 329, 333, 339, 475, 482]}}, "density_of_states": {"bin_width_cm-1": 25, "percent_of_modes": [1, 7, 11, 7, 9, 6, 6, 9, 10, 11, 5, 1, 3, 8, 0, 0, 0, 0, 3, 3]}, "mean_frequency_cm-1": 186, "mean_frequency_by_element_cm-1": {"Sb": 103, "S": 228}, "debye_temperature_of_the_mean_frequency_K": 357, "widest_gap_cm-1": 129, "branch_groups": [{"branches": 30, "range_cm-1": [0, 284], "kinetic_energy_percent": {"S": 62, "Sb": 38}}, {"branches": 4, "range_cm-1": [319, 344], "kinetic_energy_percent": {"S": 85, "Sb": 15}}, {"branches": 2, "range_cm-1": [473, 482], "kinetic_energy_percent": {"S": 100}}], "zero_point_energy_meV_per_atom": 34.6, "vibrational_free_energy_meV_per_atom": {"50 K": 34, "100 K": 29, "200 K": 9, "298 K": -22, "600 K": -158, "1000 K": -397}, "vibrational_entropy_J_per_K_mol_atoms": {"50 K": 5.2, "100 K": 12.8, "200 K": 25.4, "298 K": 34.2, "600 K": 50.8, "1000 K": 63.4}, "isochoric_heat_capacity_J_per_K_mol_atoms": {"50 K": 7.6, "100 K": 14.8, "200 K": 20.9, "298 K": 22.9, "600 K": 24.4, "1000 K": 24.7}, "isochoric_specific_heat_at_298_K_J_per_g_K": 0.37, "mean_on_site_force_constant_N_per_m": {"Sb": 115, "S": 119}, "rms_displacement_along_one_axis_at_298_K_Å": null, "rms_displacement_along_one_axis_at_0_K_Å": null, "rms_displacement_by_axis_at_298_K_Å": null}, "structure": {"cell": {"a": 15.302, "b": 3.91, "c": 11.586, "beta": 124.03}, "sites": [["Sb", "4i", 0.1174, 0, 0.4148], ["Sb", "4i", 0.1868, 0, 0.0783], ["S", "4i", 0.168, 0, 0.8527], ["S", "4i", 0.2874, 0, 0.6442], ["S", "4i", 0.4187, 0, 0.4486], ["S", "4i", 0.4686, 0, 0.0597]], "relaxed_in": "r²SCAN+rVV10", "starting_structure": "a calculated one from the Open Quantum Materials Database"}, "ground_state": {"method": "r²SCAN+rVV10", "program": "dft", "energy_above_hull_meV_per_atom": 7, "magnetic_order": "none"}, "notes_on_the_results": {"notes": ["No mode is imaginary at the wavevectors that were calculated. Between them the interpolation dips to 12i cm⁻¹ in a few modes, which is probably its own error. Calculated directly at q = (2/5, 0, 1/5), where it gave 6i, the lowest mode is 7 cm⁻¹.", "The optical frequencies at Γ are without the shift of the longitudinal modes, which takes none above the highest.", "The zone's boundary is listed only where a wave doubles the cell. The softest mode there has 87% of its kinetic energy on Sb and 13% on S, and moves the atoms mostly along b. Sb moves furthest.", "The displacements are unsettled and may be far off, and the sums at 50 to 200 K are less sure than the rest, since they rest on the longest waves, which the interpolation makes too soft."]}, "run_times": {"this_property": ["r²SCAN+rVV10 single point, 2 runs (12 atoms): 17 s (96 k-points) and 18 s (100 k-points) on 4 vCPUs (AMD EPYC).", "r²SCAN+rVV10 single point, 108 runs: from 10 s (12 atoms, 96 k-points) to 80 s (60 atoms, 20 k-points) on 16 vCPUs (AMD EPYC), summing to 43 min.", "r²SCAN DFPT permittivity and Born charges with their ground state (12 atoms, 54 k-points, further k-points of its own for the field's response): 45 s on 16 vCPUs (AMD EPYC).", "phonopy, phonon spectrum and thermal properties from given force constants (12 atoms): 4 s on 4 vCPUs (AMD EPYC).", "phonopy, phonon density of states from given force constants (12 atoms): 2 s on 4 vCPUs (AMD EPYC).", "phonopy, phonon dispersion from given force constants (12 atoms): 2 s on 4 vCPUs (Intel Xeon).", "Together these used 12 vCPU-hours."]}}